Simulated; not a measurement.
{"formula": "C4H20FO4P", "space_group": "I4_1/a", "property": "relaxed structure and formation energy", "method": {"name": "r²SCAN+rVV10", "program": "dft", "known_error": "On molecular and organic crystals with hydrogen in our tests, none with a Hubbard U, it put 14 formation energies 0.1 eV per atom below their measured enthalpies, and made volumes 5% too small, on average. Its competing phases and elements may have used any of our builds. Put on one zero, their energies agreed within 0.13 meV per atom in nine of ten, but about one magnetic run in fifty ended in another state."}, "notes": ["The hull is built from a list of measured and predicted phases of these elements, in the same method. Most of those were relaxed by a learned potential and then loosely by DFT, which in a few left the potential's cell as it was.", "The formation energy leaves out zero-point energy, which matters with so much hydrogen.", "The cohesive energy is relative to free atoms, and not to free molecules.", "An organic compound can lie far above the hull and still keep, since its bonds change only over high barriers.", "The groups are judged by their atoms' distances, and leave out bonds to metals.", "A label such as H1 counts that element's sites, in the structure's order.", "The formation energy is relative to graphite, H₂ molecules, black P (measured enthalpies usually start from red P or else from white P, which lies higher), O₂ molecules and F₂ molecules.", "In a crystal of molecules, the gap in r²SCAN+rVV10 was typically 35 to 45% narrower than by G₀W₀ in our tests."], "structure": {"origin_choice": 2, "cell": {"a": 10.748, "c": 7.858}, "sites": [["C", "16f", 0.0888, 0.1476, 0.9937], ["H", "16f", 0.0272, 0.1021, 0.9026], ["H", "16f", 0.0483, 0.4086, 0.3248], ["H", "16f", 0.091, 0.3685, 0.6612], ["H", "16f", 0.1339, 0.0784, 0.0744], ["H", "16f", 0.1577, 0.4917, 0.596], ["P", "4a", 0, 0.25, 0.125], ["O", "16f", 0.1424, 0.4399, 0.6969], ["F", "4b", 0, 0.25, 0.625]], "relaxed_in": "r²SCAN+rVV10", "before_relaxation": {"source": "a measured one from the Crystallography Open Database", "space_group": "I4_1/a", "origin_choice": 2, "cell": {"a": 11.061, "c": 8.163}, "sites": [["C", "16f", 0.0878, 0.1528, 0.9992], ["H", "16f", 0.0348, 0.1131, 0.928], ["H", "16f", 0.0525, 0.393, 0.302], ["H", "16f", 0.1052, 0.3782, 0.6809], ["H", "16f", 0.1258, 0.0973, 0.0682], ["H", "16f", 0.155, 0.4817, 0.632], ["P", "4a", 0, 0.25, 0.125], ["O", "16f", 0.1455, 0.4321, 0.7054], ["F", "4b", 0, 0.25, 0.625]]}}, "values": {"formation_energy_eV_per_atom": -0.675, "energy_above_hull_meV_per_atom": 52, "cohesive_energy_eV_per_atom": 3.79, "band_gap_eV": 6.61, "gap_is_direct": false, "least_direct_gap_eV": 6.62, "density_g_per_cm3": 1.33, "volume_Å3_per_atom": 7.56, "magnetic_order": "none", "covalent_groups_of_non_metals_per_formula_unit": {"C4H12P": 1, "H2O": 4}, "dimensions_of_bonding": 0, "is_polar": false, "nearest_neighbours_Å": {"H–O": 0.98, "C–H": 1.09, "H–F": 1.63, "C–P": 1.78}, "neighbours": {"C": "3 H at 1.09 Å and 1 P at 1.78 Å", "H1, H2 and H4": "1 C at 1.09 Å", "H3": "1 O at 0.99 Å, facing 1 F at 1.63 Å (O–H···F 173°)", "H5": "1 O at 0.98 Å, facing 1 O at 1.75 Å (O–H···O 168°)", "P": "4 C at 1.78 Å", "O": "2 H at 0.98 and 0.99 Å (108° apart)", "F": "4 H at 1.63 Å"}, "lowest_mixture_of_other_formulas": [{"formula": "CH4", "space_group": "I-43m", "share_of_atoms": 0.667, "formation_energy_eV_per_atom": -0.258, "structure_is_from": "the Materials Project"}, {"formula": "(H3PO4)2·H2O", "space_group": "P2_1/c", "share_of_atoms": 0.267, "formation_energy_eV_per_atom": -1.559, "structure_is_from": "the Materials Project"}, {"formula": "(H3O)PF6", "space_group": "P-1", "share_of_atoms": 0.058, "formation_energy_eV_per_atom": -2.203, "structure_is_by_analogy": true}, {"formula": "(H3O)F", "space_group": "Pnma", "share_of_atoms": 0.009, "formation_energy_eV_per_atom": -1.363, "structure_is_from": "the Materials Project"}], "energy_above_that_mixture_meV_per_atom": 52}, "measured": ["Measured at 291 K: a = 11.061 Å and c = 8.163 Å (Inorganic Chemistry, 2003; COD 4313536). The relaxed volume is 9.1% smaller. In the measured cell, the relaxed fractional coordinates put every atom but H within 0.12 Å of its measured place, and every H within 0.32 Å. A measured place of H is often rough, above all where it was found with X-rays, which hardly see H and put it too near the atom that it is bonded to."], "notes_on_the_results": {"notes": ["DFT reaches this structure both by itself and after a learned potential has taken the relaxation's first steps. No distortion of lower symmetry was looked for, except any that an order of spins or orbitals brings, so the crystal may be unstable against one.", "Its volume ends 9% smaller than in the measured structure from which it began. The calculation leaves out thermal and zero-point expansion.", "The strongest bonds, judged by their lengths, form separate C₄H₁₂P and H₂O groups and single F atoms, and the shortest contact between those is H–F at 1.63 Å. Between atoms other than H it is O–F at 2.61 Å.", "No other structure of this formula was found to lie lower.", "No moments survive from a start with parallel spins.", "The band gap is indirect, from the zone-boundary point k = (0.5, 0.5, 0) to Γ. The least direct gap lies at Γ. Here k is in the reciprocal axes of the conventional cell."]}, "run_times": {"relaxation_and_ground_state": ["The learned potential PET-MAD, first guess at the structure, which DFT may not use (60 atoms): 24 s on 4 vCPUs (AMD EPYC).", "r²SCAN+rVV10 single point, 2 runs (60 atoms, 3×3×3 k-mesh, spin-polarised): 8 s each on 16 vCPUs (AMD EPYC).", "r²SCAN+rVV10 relaxation, 4 runs (60 atoms): from 11 s (96 k-points, 2 steps) to 20 s (3×3×3 k-mesh, 12 steps) on 16 vCPUs (AMD EPYC), summing to 59 s.", "r²SCAN+rVV10 single point with band energies, 2 runs (60 atoms, 3×3×3 k-mesh): 7 s (bands at 8 k-points) and 9 s (bands at 37 k-points) on 16 vCPUs (AMD EPYC).", "Together these used 26 vCPU-minutes."]}}